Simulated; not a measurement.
{"formula": "KNa2PbF8", "space_group": "P2/m", "property": "magnetocrystalline anisotropy and orbital moments", "method": {"name": "r²SCAN with spin–orbit coupling, by second variation with a local stand-in for r²SCAN's exchange–correlation kernel in the spins' response", "program": "dft", "known_error": "Our tests hardly cover such a crystal, and so don't give its error."}, "notes": ["Orbital moments are means over a site's atoms, within atomic spheres, in second variation, and positive where parallel to the atom's spin.", "With so heavy an element, second variation can be a third off a self-consistent result.", "The finest k-mesh has 240 points, with 210 empty bands and a smearing of 0.05 eV.", "The anisotropy is for 0 K, and includes the dipolar energy. We haven't tested the orbital moments against measurements.", "The remaining notes are on the crystal's structure and ground state.", "Where the moments lie on non-metals, the gap in r²SCAN can be far narrower than a hybrid functional's.", "r²SCAN can choose the wrong magnetic order, or give one to a crystal that really has none."], "caution": "Some of these results are doubtful; see the notes after them.", "values": {"anisotropy_constant_MJ_per_m3": 0.012, "anisotropy_energy_meV_per_magnetic_atom": 0.0073, "easy_axis": "[301]", "hard_axis": "b", "direction_is_clear_of_the_known_error": false, "orbital_moments_μB": {"spins along [301]": {"F1": 0.0}, "spins along [−0.30 0 1]": {"F1": 0.004}}}, "structure": {"cell": {"a": 5.077, "b": 7.682, "c": 4.971, "beta": 90.89}, "sites": [["K", "1a", 0, 0, 0], ["Na", "2l", 0.5, 0.2737, 0.5], ["Pb", "1b", 0, 0.5, 0], ["F", "2m", 0.3126, 0, 0.4472], ["F", "2n", 0.2521, 0.5, 0.3335], ["F", "4o", 0.2236, 0.2981, 0.8458]], "relaxed_in": "r²SCAN", "starting_structure": "a calculated one from the Alexandria database"}, "ground_state": {"method": "r²SCAN", "program": "dft", "energy_above_hull_meV_per_atom": 22, "magnetic_order": "antiferromagnetic"}, "notes_on_the_results": {"notes": ["In the calculated order, spins are parallel out to 1.97 Å, and opposed in all of the F1–F1 pairs at 3.23 Å. An element's sites are numbered as they come in the structure. The real crystal's pattern can be another.", "These values may be far off, even in sign, since it is an insulator in which F's moment isn't that of a d shell.", "Spin–orbit coupling is added to the collinear state by second variation. In r²SCAN the spin moments within atomic spheres are F1 ±0.48 μB. Without spin–orbit coupling, and on a rough k-mesh, the gap is about 2.5 eV.", "The easiest direction comes out as [301]. Spins along [−0.30 0 1] cost 0.0073 meV per magnetic atom more, and along b, the hardest, 0.0082. The barrier between the first two is K = 0.0121 MJ/m³. K is less than semilocal functionals usually miss by in an insulator, so which direction is easier isn't settled.", "In meV per magnetic atom, the energy along [−0.30 0 1] less that along [301] is made of +0.0055 from spin–orbit coupling in second variation and +0.0019 from the dipolar fields of every atom's moment, an anion's too (without a sample's shape). Half the change in each element's spin–orbit energy is K +0.0000, Na +0.0000, Pb +0.0000, F +0.0055. That splits what two elements cause together equally between them, and would add up to the first part if second order were exact."]}, "run_times": {"this_property": ["r²SCAN single point with force-theorem magnetic anisotropy, 2 runs (24 atoms, 30 k-points, spin-polarised): 54 s and 3.5 min (240-point k-mesh for the non-self-consistent bands) on 16 vCPUs (Intel Xeon).", "pymatgen, Ewald sums of magnetic dipoles: 2 s on 4 vCPUs (AMD EPYC).", "Together these used 71 vCPU-minutes."]}}